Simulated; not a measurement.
{"formula": "SrCuP2O7", "space_group": "P2_1/c", "property": "magnetic ground state among collinear orders", "method": {"name": "r²SCAN", "program": "dft", "known_error": "On insulators without a U in our tests, it told rightly whether a magnet has a net moment or is an antiferromagnet in 124 of 135, missed measured ordered moments by 0.4 μB on average, and gave an order to 9 of 22 that really have none. Its competing phases and elements may have used one too. Put on one zero, their energies agreed within 0.13 meV per atom in nine of ten, but about one magnetic run in fifty ended in another state."}, "notes": ["The moments are spins alone, and a site's is that within a sphere whose radius is about 0.4 of its atom's shortest bond.", "A label such as O3 counts that element's sites, in the structure's order."], "caution": "Some of these results are doubtful; see the notes after them.", "structure": {"cell": {"a": 5.417, "b": 8.116, "c": 13.504, "beta": 112.93}, "sites": [["Sr", "4e", 0.006, 0.1534, 0.218], ["Cu", "4e", 0.3241, 0.6451, 0.6137], ["P", "4e", 0.331, 0.1928, 0.0115], ["P", "4e", 0.404, 0.0377, 0.6597], ["O", "4e", 0.119, 0.1736, 0.9], ["O", "4e", 0.1757, 0.0606, 0.6957], ["O", "4e", 0.2747, 0.0939, 0.0978], ["O", "4e", 0.3165, 0.1166, 0.5424], ["O", "4e", 0.3381, 0.6253, 0.7663], ["O", "4e", 0.3793, 0.6628, 0.4778], ["O", "4e", 0.4784, 0.6401, 0.1504]], "relaxed_in": "r²SCAN", "starting_structure": "a measured one from the Crystallography Open Database"}, "values": {"magnetic_order": "antiferromagnetic", "kind_of_order_is_decided_in_this_method": true, "net_moment_μB_per_formula_unit": 0.0, "site_moments_μB": {"Cu": [0.71, -0.71], "O3": [0.06, -0.06], "O5": [0.04, -0.04], "O6": [0.06, -0.06], "O7": [0.05, -0.05]}, "list_of_orders": [{"order": "the ground state's order (spins opposed in none of the Cu–Cu pairs at 4.35 Å, none at 4.81 Å and all at 5.31 Å)", "energy_meV_per_magnetic_atom": -1.2}, {"order": "spins opposed in all of the Cu–Cu pairs at 4.35 Å, none at 4.81 Å and all at 5.31 Å", "energy_meV_per_magnetic_atom": -1.2}, {"order": "spins opposed in none of the Cu–Cu pairs at 4.35 Å, none at 4.81 Å and half at 5.31 Å", "energy_meV_per_magnetic_atom": -0.6}, {"order": "spins opposed in all of the Cu–Cu pairs at 4.35 Å, all at 4.81 Å and all at 5.31 Å", "energy_meV_per_magnetic_atom": -0.5}, {"order": "parallel spins", "energy_meV_per_magnetic_atom": 0}]}, "ground_state": {"method": "r²SCAN", "program": "dft", "energy_above_hull_meV_per_atom": 0}, "notes_on_the_results": {"notes": ["By their coarse meshes of k-points, the list's energies can be several meV off.", "Spins are parallel out to 4.81 Å, and opposed in all of the Cu–Cu pairs at 5.31 Å and in none at 5.42 Å. The spins form alternating (101) layers, 2.1 Å apart.", "This is the lowest state found from 14 collinear starts. The list's distances and energies, per Cu, are from rougher runs with fewer k-points, on the structure relaxed from parallel spins. With the full k-points, and relaxed only where that promised a gain, this state lies 1.2 meV per Cu below parallel spins. Relaxing this order promised next to no gain, so its structure is the one to which the parallel start relaxed. The list leaves out further states, from −0.5 up.", "Without a U, the gap in r²SCAN of a compound with moments on an open d shell can be several times too narrow."]}}